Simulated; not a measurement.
{"material": "amorphous Nd₁O₁.₀₉N₀.₂₇ on GaN", "family": "amorphous insulators on GaN and silicon carbide", "design": {"channel": "GaN", "host": "Nd", "guest": null, "share": 0.4, "nitrogen": 0.2}, "what": "one periodic stack of partly crystallised Nd₁O₁.₀₉N₀.₂₇ and GaN(0001), with two interfaces", "formula": "Ga120Nd41H18N133O51", "method": "Quenched from the melt with the learned potential PET-MAD, and partly relaxed in r²SCAN (our DFT code) with the channel's inner planes held. The barriers use this stack's line-up, HSE06 edges for the channel, and dielectric-dependent PBE0 edges for the vibrating glass. The channel is two mirrored halves, whose backs are capped with hydrogen and face each other across a gap.", "check_against_measurements": {"summary": "Barriers for holes were compared with 18 photoemission values from three groups, mostly of simple oxides on GaN. A change of insulator within one group's values was 0.63 eV off, against 1.03 eV for predicting no change, but among the metal oxides alone it was hardly better than predicting no change. Barriers for electrons failed the same check (1.6 eV off, no better than no change), and oxynitrides, the interface's own dipole and the other properties are unchecked.", "properties": {"barrier for holes": {"bar": "missed, with an error in a change of 0.63 eV, where 0.5 was allowed and predicting no change gives 1.03", "least_change_taken_as_resolved": "0.65 eV"}}, "failed": {"barrier for electrons": "an error in a change of 1.63 eV, against a bar of 0.50 and 1.60 for predicting no change"}}, "known_limit": "Against 12 measured cases on GaN and SiC, ten of this method's conduction edges were within about 0.8 eV, as often high as low. MgO's was about 3 eV too low, and that of an oxide of Al and Ti 1.5 eV too high. So a change in the barrier for electrons between insulators was no better than predicting none. Where our DFT code holds a lanthanide's 4f shell in the core, it uses pslibrary's PAW files with an added f projector. That projector was set by agreement with VASP, so a repeat in VASP isn't wholly independent.", "caveats": ["The learned potential treated Nd as La. DFT has Nd with its 4f shell in the core, so the edges leave out any 4f levels.", "By our own rule, a cell is partly crystallised if its cations' strongest Bragg peak is over half a perfect crystal's. Glassy ones have 0.15 to 0.4 of it, and some lie between.", "The hybrid's gaps of these glasses can miss those of real films by about 2 eV either way. Silica's is 9.9 eV against a measured 8.9 (Afanas'ev and Stesmans, 2000), and MgO's barriers on GaN are 2.3 eV for holes and 0.1 for electrons, against a measured 1.2 and 2.8 (Supardan and colleagues, 2019)."], "caution": "Some of these results are doubtful; see the notes after them.", "quench_ps": 13.8, "partly_crystallised": true, "strongest_bragg_peak_of_the_cations": 0.654, "barriers_ev": {"electrons": 1.033, "holes": -0.824}, "r2scan_gap_at_one_k_point_ev": 0.822, "largest_force_left_ev_angstrom": 0.55, "structure_from_learned_potential": {"lattice_angstrom": [[9.567, 5.524, 0.0], [-9.567, 5.524, 0.0], [0.0, 0.0, 49.497]], "sites_fractional": [["Ga", 0.0059, 0.4984, 0.5695], ["Ga", 0.1682, 0.8372, 0.56], ["Ga", 0.003, 0.0049, 0.5678], ["Ga", 0.1809, 0.3338, 0.571], ["Ga", 0.3418, 0.6751, 0.561], ["Ga", 0.3386, 0.1689, 0.5678], ["Ga", 0.5032, 0.5041, 0.56], ["Ga", 0.6612, 0.8292, 0.5708], ["Ga", 0.4867, 0.9887, 0.5668], ["Ga", 0.6689, 0.3322, 0.5602], ["Ga", 0.8333, 0.6644, 0.5675], ["Ga", 0.8339, 0.1657, 0.5686], ["N", 0.1691, 0.6681, 0.5542], ["N", 0.3326, 0.003, 0.552], ["N", 0.1723, 0.1678, 0.5541], ["N", 0.3357, 0.5044, 0.5532], ["N", 0.5067, 0.8367, 0.5518], ["N", 0.5032, 0.3365, 0.5532], ["N", 0.6709, 0.6697, 0.5534], ["N", 0.8308, 0.9968, 0.5556], ["N", 0.6602, 0.1598, 0.5551], ["N", 0.8392, 0.4984, 0.5543], ["N", 0.9987, 0.8331, 0.5542], ["N", 0.0072, 0.3328, 0.556], ["Ga", 0.1656, 0.6653, 0.5131], ["Ga", 0.3349, 0.002, 0.513], ["Ga", 0.1668, 0.1668, 0.5149], ["Ga", 0.3312, 0.4985, 0.513], ["Ga", 0.5029, 0.8349, 0.5131], ["Ga", 0.4988, 0.3321, 0.5127], ["Ga", 0.6688, 0.6698, 0.5138], ["Ga", 0.8327, 0.9993, 0.5156], ["Ga", 0.6666, 0.1637, 0.5141], ["Ga", 0.8361, 0.5017, 0.5139], ["Ga", 0.9984, 0.8344, 0.5138], ["Ga", 0.0013, 0.3326, 0.5158], ["N", 0.0, 0.5, 0.5014], ["N", 0.1667, 0.8333, 0.5014], ["N", 0.0, 0.0, 0.5014], ["N", 0.1667, 0.3333, 0.5014], ["N", 0.3333, 0.6667, 0.5014], ["N", 0.3333, 0.1667, 0.5014], ["N", 0.5, 0.5, 0.5014], ["N", 0.6667, 0.8333, 0.5014], ["N", 0.5, 0.0, 0.5014], ["N", 0.6667, 0.3333, 0.5014], ["N", 0.8333, 0.6667, 0.5014], ["N", 0.8333, 0.1667, 0.5014], ["Ga", 0.0, 0.5, 0.4619], ["Ga", 0.1667, 0.8333, 0.4619], ["Ga", 0.0, 0.0, 0.4619], ["Ga", 0.1667, 0.3333, 0.4619], ["Ga", 0.3333, 0.6667, 0.4619], ["Ga", 0.3333, 0.1667, 0.4619], ["Ga", 0.5, 0.5, 0.4619], ["Ga", 0.6667, 0.8333, 0.4619], ["Ga", 0.5, 0.0, 0.4619], ["Ga", 0.6667, 0.3333, 0.4619], ["Ga", 0.8333, 0.6667, 0.4619], ["Ga", 0.8333, 0.1667, 0.4619], ["N", 0.1667, 0.6667, 0.449], ["N", 0.3333, 1.0, 0.449], ["N", 0.1667, 0.1667, 0.449], ["N", 0.3333, 0.5, 0.449], ["N", 0.5, 0.8333, 0.449], ["N", 0.5, 0.3333, 0.449], ["N", 0.6667, 0.6667, 0.449], ["N", 0.8333, 1.0, 0.449], ["N", 0.6667, 0.1667, 0.449], ["N", 0.8333, 0.5, 0.449], ["N", 0.0, 0.8333, 0.449], ["N", 1.0, 0.3333, 0.449], ["Ga", 0.1667, 0.6667, 0.4094], ["Ga", 0.3333, 1.0, 0.4094], ["Ga", 0.1667, 0.1667, 0.4094], ["Ga", 0.3333, 0.5, 0.4094], ["Ga", 0.5, 0.8333, 0.4094], ["Ga", 0.5, 0.3333, 0.4094], ["Ga", 0.6667, 0.6667, 0.4094], ["Ga", 0.8333, 1.0, 0.4094], ["Ga", 0.6667, 0.1667, 0.4094], ["Ga", 0.8333, 0.5, 0.4094], ["Ga", 0.0, 0.8333, 0.4094], ["Ga", 1.0, 0.3333, 0.4094], ["N", 0.0, 0.5, 0.3965], ["N", 0.1667, 0.8333, 0.3965], ["N", 0.0, 0.0, 0.3965], ["N", 0.1667, 0.3333, 0.3965], ["N", 0.3333, 0.6667, 0.3965], ["N", 0.3333, 0.1667, 0.3965], ["N", 0.5, 0.5, 0.3965], ["N", 0.6667, 0.8333, 0.3965], ["N", 0.5, 0.0, 0.3965], ["N", 0.6667, 0.3333, 0.3965], ["N", 0.8333, 0.6667, 0.3965], ["N", 0.8333, 0.1667, 0.3965], ["Ga", 0.0, 0.5, 0.357], ["Ga", 0.1667, 0.8333, 0.357], ["Ga", 0.0, 0.0, 0.357], ["Ga", 0.1667, 0.3333, 0.357], ["Ga", 0.3333, 0.6667, 0.357], ["Ga", 0.3333, 0.1667, 0.357], ["Ga", 0.5, 0.5, 0.357], ["Ga", 0.6667, 0.8333, 0.357], ["Ga", 0.5, 0.0, 0.357], ["Ga", 0.6667, 0.3333, 0.357], ["Ga", 0.8333, 0.6667, 0.357], ["Ga", 0.8333, 0.1667, 0.357], ["N", 0.1667, 0.6667, 0.344], ["N", 0.3333, 1.0, 0.344], ["N", 0.1667, 0.1667, 0.344], ["N", 0.3333, 0.5, 0.344], ["N", 0.5, 0.8333, 0.344], ["N", 0.5, 0.3333, 0.344], ["N", 0.6667, 0.6667, 0.344], ["N", 0.8333, 1.0, 0.344], ["N", 0.6667, 0.1667, 0.344], ["N", 0.8333, 0.5, 0.344], ["N", 0.0, 0.8333, 0.344], ["N", 1.0, 0.3333, 0.344], ["H", 0.3333, 1.0, 0.3234], ["H", 0.1667, 0.1667, 0.3234], ["H", 0.3333, 0.5, 0.3234], ["H", 0.5, 0.8333, 0.3234], ["H", 0.6667, 0.6667, 0.3234], ["H", 0.6667, 0.1667, 0.3234], ["H", 0.8333, 0.5, 0.3234], ["H", 0.0, 0.8333, 0.3234], ["H", 1.0, 0.3333, 0.3234], ["Ga", 0.0017, 0.5181, 0.0002], ["Ga", 0.1462, 0.809, 0.001], ["Ga", 0.0106, 0.0064, 0.9997], ["Ga", 0.1794, 0.3417, 0.9986], ["Ga", 0.3439, 0.666, 0.0083], ["Ga", 0.3406, 0.1644, 0.9985], ["Ga", 0.5286, 0.4995, 0.0002], ["Ga", 0.6812, 0.8371, 0.9969], ["Ga", 0.4885, 0.9896, 0.9973], ["Ga", 0.6619, 0.35, 0.0001], ["Ga", 0.8433, 0.658, 0.9988], ["Ga", 0.8398, 0.1764, 0.9978], ["N", 0.1768, 0.6638, 0.0153], ["N", 0.3219, 0.9846, 0.0115], ["N", 0.1751, 0.1738, 0.0122], ["N", 0.3519, 0.5022, 0.0123], ["N", 0.5112, 0.8366, 0.0117], ["N", 0.4936, 0.3253, 0.0162], ["N", 0.6806, 0.6754, 0.0125], ["N", 0.8405, 0.0092, 0.0109], ["N", 0.6618, 0.1689, 0.0081], ["N", 0.8335, 0.4949, 0.0158], ["N", 0.9973, 0.8359, 0.0139], ["N", 0.0083, 0.3451, 0.0103], ["Ga", 0.1662, 0.6665, 0.0544], ["Ga", 0.3315, 0.9984, 0.0516], ["Ga", 0.1685, 0.1674, 0.0518], ["Ga", 0.3356, 0.4972, 0.053], ["Ga", 0.5044, 0.8366, 0.0528], ["Ga", 0.4988, 0.332, 0.0539], ["Ga", 0.669, 0.6684, 0.052], ["Ga", 0.8347, 0.0011, 0.0514], ["Ga", 0.6661, 0.168, 0.0509], ["Ga", 0.8328, 0.4996, 0.0538], ["Ga", 0.9989, 0.8337, 0.0528], ["Ga", 0.0012, 0.3353, 0.0514], ["N", 0.0, 0.5, 0.0654], ["N", 0.1667, 0.8333, 0.0654], ["N", 0.0, 0.0, 0.0654], ["N", 0.1667, 0.3333, 0.0654], ["N", 0.3333, 0.6667, 0.0654], ["N", 0.3333, 0.1667, 0.0654], ["N", 0.5, 0.5, 0.0654], ["N", 0.6667, 0.8333, 0.0654], ["N", 0.5, 0.0, 0.0654], ["N", 0.6667, 0.3333, 0.0654], ["N", 0.8333, 0.6667, 0.0654], ["N", 0.8333, 0.1667, 0.0654], ["Ga", 0.0, 0.5, 0.1049], ["Ga", 0.1667, 0.8333, 0.1049], ["Ga", 0.0, 0.0, 0.1049], ["Ga", 0.1667, 0.3333, 0.1049], ["Ga", 0.3333, 0.6667, 0.1049], ["Ga", 0.3333, 0.1667, 0.1049], ["Ga", 0.5, 0.5, 0.1049], ["Ga", 0.6667, 0.8333, 0.1049], ["Ga", 0.5, 0.0, 0.1049], ["Ga", 0.6667, 0.3333, 0.1049], ["Ga", 0.8333, 0.6667, 0.1049], ["Ga", 0.8333, 0.1667, 0.1049], ["N", 0.1667, 0.6667, 0.1179], ["N", 0.3333, 1.0, 0.1179], ["N", 0.1667, 0.1667, 0.1179], ["N", 0.3333, 0.5, 0.1179], ["N", 0.5, 0.8333, 0.1179], ["N", 0.5, 0.3333, 0.1179], ["N", 0.6667, 0.6667, 0.1179], ["N", 0.8333, 1.0, 0.1179], ["N", 0.6667, 0.1667, 0.1179], ["N", 0.8333, 0.5, 0.1179], ["N", 0.0, 0.8333, 0.1179], ["N", 1.0, 0.3333, 0.1179], ["Ga", 0.1667, 0.6667, 0.1574], ["Ga", 0.3333, 1.0, 0.1574], ["Ga", 0.1667, 0.1667, 0.1574], ["Ga", 0.3333, 0.5, 0.1574], ["Ga", 0.5, 0.8333, 0.1574], ["Ga", 0.5, 0.3333, 0.1574], ["Ga", 0.6667, 0.6667, 0.1574], ["Ga", 0.8333, 1.0, 0.1574], ["Ga", 0.6667, 0.1667, 0.1574], ["Ga", 0.8333, 0.5, 0.1574], ["Ga", 0.0, 0.8333, 0.1574], ["Ga", 1.0, 0.3333, 0.1574], ["N", 0.0, 0.5, 0.1703], ["N", 0.1667, 0.8333, 0.1703], ["N", 0.0, 0.0, 0.1703], ["N", 0.1667, 0.3333, 0.1703], ["N", 0.3333, 0.6667, 0.1703], ["N", 0.3333, 0.1667, 0.1703], ["N", 0.5, 0.5, 0.1703], ["N", 0.6667, 0.8333, 0.1703], ["N", 0.5, 0.0, 0.1703], ["N", 0.6667, 0.3333, 0.1703], ["N", 0.8333, 0.6667, 0.1703], ["N", 0.8333, 0.1667, 0.1703], ["Ga", 0.0, 0.5, 0.2099], ["Ga", 0.1667, 0.8333, 0.2099], ["Ga", 0.0, 0.0, 0.2099], ["Ga", 0.1667, 0.3333, 0.2099], ["Ga", 0.3333, 0.6667, 0.2099], ["Ga", 0.3333, 0.1667, 0.2099], ["Ga", 0.5, 0.5, 0.2099], ["Ga", 0.6667, 0.8333, 0.2099], ["Ga", 0.5, 0.0, 0.2099], ["Ga", 0.6667, 0.3333, 0.2099], ["Ga", 0.8333, 0.6667, 0.2099], ["Ga", 0.8333, 0.1667, 0.2099], ["N", 0.1667, 0.6667, 0.2228], ["N", 0.3333, 1.0, 0.2228], ["N", 0.1667, 0.1667, 0.2228], ["N", 0.3333, 0.5, 0.2228], ["N", 0.5, 0.8333, 0.2228], ["N", 0.5, 0.3333, 0.2228], ["N", 0.6667, 0.6667, 0.2228], ["N", 0.8333, 1.0, 0.2228], ["N", 0.6667, 0.1667, 0.2228], ["N", 0.8333, 0.5, 0.2228], ["N", 0.0, 0.8333, 0.2228], ["N", 1.0, 0.3333, 0.2228], ["H", 0.3333, 1.0, 0.2434], ["H", 0.1667, 0.1667, 0.2434], ["H", 0.3333, 0.5, 0.2434], ["H", 0.5, 0.8333, 0.2434], ["H", 0.6667, 0.6667, 0.2434], ["H", 0.6667, 0.1667, 0.2434], ["H", 0.8333, 0.5, 0.2434], ["H", 0.0, 0.8333, 0.2434], ["H", 1.0, 0.3333, 0.2434], ["Nd", 0.0049, 0.8581, 0.7577], ["O", 0.66, 0.023, 0.914], ["O", 0.0348, 0.5237, 0.6059], ["Nd", 0.2515, 0.739, 0.6302], ["O", 0.8273, 0.62, 0.8638], ["O", 0.3475, 0.5487, 0.7211], ["O", 0.9093, 0.0192, 0.8806], ["O", 0.3035, 0.4696, 0.785], ["N", 0.6689, 0.194, 0.7615], ["O", 0.419, 0.143, 0.7985], ["Nd", 0.072, 0.2533, 0.8677], ["Nd", 0.7989, 0.6174, 0.8118], ["O", 0.2002, 0.1269, 0.8483], ["N", 0.4506, 0.9016, 0.728], ["Nd", 0.3818, 0.1221, 0.8708], ["O", 0.2041, 0.8634, 0.8662], ["Nd", 0.8994, 0.0086, 0.814], ["Nd", 0.4679, 0.5596, 0.6298], ["O", 0.7102, 0.8402, 0.7166], ["O", 0.3472, 0.1156, 0.6992], ["O", 0.5889, 0.458, 0.7181], ["O", 0.3857, 0.1673, 0.6027], ["Nd", 0.5025, 0.5288, 0.757], ["O", 0.2147, 0.3881, 0.962], ["Nd", 0.2039, 0.8737, 0.6927], ["Nd", 0.1112, 0.2793, 0.7605], ["N", 0.2729, 0.7115, 0.8154], ["O", 0.0529, 0.2693, 0.9125], ["O", 0.5041, 0.7523, 0.8839], ["Nd", 0.6431, 0.181, 0.9437], ["N", 0.7501, 0.9737, 0.6613], ["O", 0.2769, 0.1309, 0.9101], ["Nd", 0.2526, 0.9119, 0.8152], ["O", 0.0003, 0.851, 0.8088], ["O", 0.7188, 0.7928, 0.8387], ["Nd", 0.2135, 0.1267, 0.6306], ["O", 0.9657, 0.4279, 0.6605], ["N", 0.0081, 0.6637, 0.9723], ["Nd", 0.4918, 0.7118, 0.8141], ["O", 0.5042, 0.0235, 0.8475], ["Nd", 0.4275, 0.1019, 0.7481], ["O", 0.228, 0.8878, 0.7658], ["Nd", 0.3434, 0.3216, 0.817], ["O", 0.2521, 0.6463, 0.9197], ["Nd", 0.5753, 0.5704, 0.8696], ["Nd", 0.1386, 0.4732, 0.6937], ["Nd", 0.2672, 0.6886, 0.8724], ["O", 0.5192, 0.7431, 0.769], ["O", 0.8364, 0.2026, 0.8508], ["Nd", 0.6763, 0.9777, 0.8674], ["O", 0.8431, 0.4354, 0.8179], ["O", 0.5652, 0.5299, 0.8037], ["Nd", 0.0642, 0.4412, 0.9378], ["O", 0.3153, 0.2723, 0.7453], ["O", 0.0012, 0.8877, 0.7095], ["Nd", 0.0916, 0.475, 0.8139], ["O", 0.8203, 0.6504, 0.6033], ["O", 0.1229, 0.6514, 0.7152], ["N", 0.6137, 0.7906, 0.6074], ["O", 0.4145, 0.8999, 0.6607], ["Nd", 0.0312, 0.3192, 0.6296], ["Nd", 0.8971, 0.0324, 0.9314], ["Nd", 0.2845, 0.702, 0.7538], ["O", 0.0631, 0.4785, 0.8645], ["Nd", 0.3689, 0.324, 0.7005], ["O", 0.8095, 0.4006, 0.9183], ["O", 0.0182, 0.0119, 0.6048], ["Nd", 0.8541, 0.3917, 0.7433], ["O", 0.6928, 0.8344, 0.959], ["Nd", 0.8196, 0.838, 0.6328], ["O", 0.684, 0.9878, 0.8029], ["Nd", 0.7943, 0.5984, 0.9346], ["Nd", 0.1986, 0.9565, 0.9423], ["N", 0.6843, 0.6238, 0.6584], ["O", 0.0462, 0.0165, 0.9626], ["Nd", 0.6765, 0.9741, 0.754], ["N", 0.6458, 0.4727, 0.9712], ["Nd", 0.9901, 0.8606, 0.8717], ["O", 0.4714, 0.9517, 0.9596], ["O", 0.5526, 0.3447, 0.8562], ["Nd", 0.8832, 0.5657, 0.6406], ["Nd", 0.7652, 0.6747, 0.7037], ["O", 0.3469, 0.484, 0.848], ["O", 0.9332, 0.0252, 0.7673], ["Nd", 0.6145, 0.0127, 0.6313], ["Nd", 0.6494, 0.1854, 0.8111], ["O", 0.046, 0.4624, 0.768], ["O", 0.8211, 0.6367, 0.7601], ["N", 0.9655, 0.2656, 0.7216], ["Nd", 0.9243, 0.0631, 0.6961], ["O", 0.4126, 0.9038, 0.5992], ["N", 0.3216, 0.5952, 0.656], ["O", 0.0787, 0.2456, 0.8114], ["N", 0.0809, 0.7877, 0.6494], ["Nd", 0.4972, 0.7875, 0.9321], ["Nd", 0.8216, 0.4046, 0.8686], ["O", 0.1323, 0.2225, 0.6667], ["O", 0.9655, 0.8351, 0.917], ["O", 0.5702, 0.5302, 0.9145], ["O", 0.8187, 0.1782, 0.6052], ["Nd", 0.504, 0.7953, 0.6913], ["Nd", 0.3764, 0.3378, 0.9388], ["N", 0.3849, 0.1666, 0.9615], ["O", 0.8488, 0.198, 0.9597], ["N", 0.2387, 0.3486, 0.607]]}, "structure_after_r2scan": {"lattice_angstrom": [[9.567, 5.524, 0.0], [-9.567, 5.524, 0.0], [0.0, 0.0, 49.497]], "sites_fractional": [["Ga", 0.0067, 0.5015, 0.5705], ["Ga", 0.1782, 0.8348, 0.5637], ["Ga", 0.0075, 0.0054, 0.5687], ["Ga", 0.1796, 0.338, 0.5731], ["Ga", 0.3412, 0.6884, 0.5661], ["Ga", 0.3384, 0.1684, 0.5683], ["Ga", 0.5039, 0.5077, 0.5614], ["Ga", 0.6637, 0.8299, 0.5713], ["Ga", 0.4841, 0.9847, 0.565], ["Ga", 0.6682, 0.3324, 0.5611], ["Ga", 0.838, 0.6666, 0.5683], ["Ga", 0.8349, 0.1695, 0.568], ["N", 0.1653, 0.6635, 0.5529], ["N", 0.3337, 0.0051, 0.5518], ["N", 0.1739, 0.1722, 0.5549], ["N", 0.3367, 0.5111, 0.5556], ["N", 0.5114, 0.8372, 0.5516], ["N", 0.5028, 0.3384, 0.5538], ["N", 0.6738, 0.6708, 0.5539], ["N", 0.8348, 0.9994, 0.5561], ["N", 0.6585, 0.1595, 0.5546], ["N", 0.8381, 0.4982, 0.5546], ["N", 0.0068, 0.8351, 0.5552], ["N", 0.0072, 0.3355, 0.5561], ["Ga", 0.1657, 0.6652, 0.5139], ["Ga", 0.3333, 0.0011, 0.5132], ["Ga", 0.167, 0.1678, 0.5157], ["Ga", 0.3308, 0.5007, 0.5149], ["Ga", 0.5024, 0.8334, 0.5136], ["Ga", 0.4986, 0.3326, 0.5134], ["Ga", 0.6693, 0.6698, 0.5144], ["Ga", 0.833, 0.9991, 0.5161], ["Ga", 0.6659, 0.1637, 0.5141], ["Ga", 0.8367, 0.5018, 0.5146], ["Ga", 0.0008, 0.8347, 0.5151], ["Ga", 0.0021, 0.3339, 0.5163], ["N", 0.0, 0.5, 0.5014], ["N", 0.1667, 0.8333, 0.5014], ["N", 0.0, 0.0, 0.5014], ["N", 0.1667, 0.3333, 0.5014], ["N", 0.3333, 0.6667, 0.5014], ["N", 0.3333, 0.1667, 0.5014], ["N", 0.5, 0.5, 0.5014], ["N", 0.6667, 0.8333, 0.5014], ["N", 0.5, 0.0, 0.5014], ["N", 0.6667, 0.3333, 0.5014], ["N", 0.8333, 0.6667, 0.5014], ["N", 0.8333, 0.1667, 0.5014], ["Ga", 0.0, 0.5, 0.4619], ["Ga", 0.1667, 0.8333, 0.4619], ["Ga", 0.0, 0.0, 0.4619], ["Ga", 0.1667, 0.3333, 0.4619], ["Ga", 0.3333, 0.6667, 0.4619], ["Ga", 0.3333, 0.1667, 0.4619], ["Ga", 0.5, 0.5, 0.4619], ["Ga", 0.6667, 0.8333, 0.4619], ["Ga", 0.5, 0.0, 0.4619], ["Ga", 0.6667, 0.3333, 0.4619], ["Ga", 0.8333, 0.6667, 0.4619], ["Ga", 0.8333, 0.1667, 0.4619], ["N", 0.1667, 0.6667, 0.449], ["N", 0.3333, 1.0, 0.449], ["N", 0.1667, 0.1667, 0.449], ["N", 0.3333, 0.5, 0.449], ["N", 0.5, 0.8333, 0.449], ["N", 0.5, 0.3333, 0.449], ["N", 0.6667, 0.6667, 0.449], ["N", 0.8333, 1.0, 0.449], ["N", 0.6667, 0.1667, 0.449], ["N", 0.8333, 0.5, 0.449], ["N", 0.0, 0.8333, 0.449], ["N", 1.0, 0.3333, 0.449], ["Ga", 0.1667, 0.6667, 0.4094], ["Ga", 0.3333, 1.0, 0.4094], ["Ga", 0.1667, 0.1667, 0.4094], ["Ga", 0.3333, 0.5, 0.4094], ["Ga", 0.5, 0.8333, 0.4094], ["Ga", 0.5, 0.3333, 0.4094], ["Ga", 0.6667, 0.6667, 0.4094], ["Ga", 0.8333, 1.0, 0.4094], ["Ga", 0.6667, 0.1667, 0.4094], ["Ga", 0.8333, 0.5, 0.4094], ["Ga", 0.0, 0.8333, 0.4094], ["Ga", 1.0, 0.3333, 0.4094], ["N", 0.0, 0.5, 0.3965], ["N", 0.1667, 0.8333, 0.3965], ["N", 0.0, 0.0, 0.3965], ["N", 0.1667, 0.3333, 0.3965], ["N", 0.3333, 0.6667, 0.3965], ["N", 0.3333, 0.1667, 0.3965], ["N", 0.5, 0.5, 0.3965], ["N", 0.6667, 0.8333, 0.3965], ["N", 0.5, 0.0, 0.3965], ["N", 0.6667, 0.3333, 0.3965], ["N", 0.8333, 0.6667, 0.3965], ["N", 0.8333, 0.1667, 0.3965], ["Ga", 0.0, 0.5, 0.357], ["Ga", 0.1667, 0.8333, 0.357], ["Ga", 0.0, 0.0, 0.357], ["Ga", 0.1667, 0.3333, 0.357], ["Ga", 0.3333, 0.6667, 0.357], ["Ga", 0.3333, 0.1667, 0.357], ["Ga", 0.5, 0.5, 0.357], ["Ga", 0.6667, 0.8333, 0.357], ["Ga", 0.5, 0.0, 0.357], ["Ga", 0.6667, 0.3333, 0.357], ["Ga", 0.8333, 0.6667, 0.357], ["Ga", 0.8333, 0.1667, 0.357], ["N", 0.1667, 0.6667, 0.344], ["N", 0.3333, 1.0, 0.344], ["N", 0.1667, 0.1667, 0.344], ["N", 0.3333, 0.5, 0.344], ["N", 0.5, 0.8333, 0.344], ["N", 0.5, 0.3333, 0.344], ["N", 0.6667, 0.6667, 0.344], ["N", 0.8333, 1.0, 0.344], ["N", 0.6667, 0.1667, 0.344], ["N", 0.8333, 0.5, 0.344], ["N", 0.0, 0.8333, 0.344], ["N", 1.0, 0.3333, 0.344], ["H", 0.3333, 1.0, 0.3234], ["H", 0.1667, 0.1667, 0.3234], ["H", 0.3333, 0.5, 0.3234], ["H", 0.5, 0.8333, 0.3234], ["H", 0.6667, 0.6667, 0.3234], ["H", 0.6667, 0.1667, 0.3234], ["H", 0.8333, 0.5, 0.3234], ["H", 0.0, 0.8333, 0.3234], ["H", 1.0, 0.3333, 0.3234], ["Ga", 0.0023, 0.5166, 0.9998], ["Ga", 0.1439, 0.8056, 0.0], ["Ga", 0.0051, 0.0024, 0.9995], ["Ga", 0.174, 0.3412, 0.9983], ["Ga", 0.3415, 0.6636, 0.0077], ["Ga", 0.334, 0.1636, 0.9971], ["Ga", 0.5287, 0.4991, 0.9993], ["Ga", 0.6748, 0.8331, 0.9967], ["Ga", 0.4839, 0.9867, 0.9972], ["Ga", 0.6637, 0.3488, 0.0002], ["Ga", 0.8368, 0.6482, 0.9962], ["Ga", 0.8359, 0.1735, 0.9975], ["N", 0.1761, 0.6628, 0.0155], ["N", 0.3198, 0.9853, 0.0112], ["N", 0.1694, 0.1722, 0.0119], ["N", 0.3495, 0.4998, 0.012], ["N", 0.5075, 0.8353, 0.0119], ["N", 0.4919, 0.323, 0.0151], ["N", 0.6775, 0.6745, 0.0126], ["N", 0.8356, 0.0059, 0.0108], ["N", 0.6587, 0.1661, 0.0081], ["N", 0.8346, 0.4933, 0.0159], ["N", 0.9936, 0.8315, 0.013], ["N", 0.0037, 0.3415, 0.0106], ["Ga", 0.1661, 0.6665, 0.0541], ["Ga", 0.3308, 0.9983, 0.051], ["Ga", 0.1678, 0.1674, 0.0513], ["Ga", 0.3357, 0.4969, 0.0525], ["Ga", 0.504, 0.8363, 0.0524], ["Ga", 0.4983, 0.3317, 0.053], ["Ga", 0.669, 0.6684, 0.0515], ["Ga", 0.834, 0.0006, 0.051], ["Ga", 0.6654, 0.1676, 0.0506], ["Ga", 0.8332, 0.5001, 0.0535], ["Ga", 0.9977, 0.8326, 0.0519], ["Ga", 0.0004, 0.335, 0.0511], ["N", 0.0, 0.5, 0.0654], ["N", 0.1667, 0.8333, 0.0654], ["N", 0.0, 0.0, 0.0654], ["N", 0.1667, 0.3333, 0.0654], ["N", 0.3333, 0.6667, 0.0654], ["N", 0.3333, 0.1667, 0.0654], ["N", 0.5, 0.5, 0.0654], ["N", 0.6667, 0.8333, 0.0654], ["N", 0.5, 0.0, 0.0654], ["N", 0.6667, 0.3333, 0.0654], ["N", 0.8333, 0.6667, 0.0654], ["N", 0.8333, 0.1667, 0.0654], ["Ga", 0.0, 0.5, 0.1049], ["Ga", 0.1667, 0.8333, 0.1049], ["Ga", 0.0, 0.0, 0.1049], ["Ga", 0.1667, 0.3333, 0.1049], ["Ga", 0.3333, 0.6667, 0.1049], ["Ga", 0.3333, 0.1667, 0.1049], ["Ga", 0.5, 0.5, 0.1049], ["Ga", 0.6667, 0.8333, 0.1049], ["Ga", 0.5, 0.0, 0.1049], ["Ga", 0.6667, 0.3333, 0.1049], ["Ga", 0.8333, 0.6667, 0.1049], ["Ga", 0.8333, 0.1667, 0.1049], ["N", 0.1667, 0.6667, 0.1179], ["N", 0.3333, 1.0, 0.1179], ["N", 0.1667, 0.1667, 0.1179], ["N", 0.3333, 0.5, 0.1179], ["N", 0.5, 0.8333, 0.1179], ["N", 0.5, 0.3333, 0.1179], ["N", 0.6667, 0.6667, 0.1179], ["N", 0.8333, 1.0, 0.1179], ["N", 0.6667, 0.1667, 0.1179], ["N", 0.8333, 0.5, 0.1179], ["N", 0.0, 0.8333, 0.1179], ["N", 1.0, 0.3333, 0.1179], ["Ga", 0.1667, 0.6667, 0.1574], ["Ga", 0.3333, 1.0, 0.1574], ["Ga", 0.1667, 0.1667, 0.1574], ["Ga", 0.3333, 0.5, 0.1574], ["Ga", 0.5, 0.8333, 0.1574], ["Ga", 0.5, 0.3333, 0.1574], ["Ga", 0.6667, 0.6667, 0.1574], ["Ga", 0.8333, 1.0, 0.1574], ["Ga", 0.6667, 0.1667, 0.1574], ["Ga", 0.8333, 0.5, 0.1574], ["Ga", 0.0, 0.8333, 0.1574], ["Ga", 1.0, 0.3333, 0.1574], ["N", 0.0, 0.5, 0.1703], ["N", 0.1667, 0.8333, 0.1703], ["N", 0.0, 0.0, 0.1703], ["N", 0.1667, 0.3333, 0.1703], ["N", 0.3333, 0.6667, 0.1703], ["N", 0.3333, 0.1667, 0.1703], ["N", 0.5, 0.5, 0.1703], ["N", 0.6667, 0.8333, 0.1703], ["N", 0.5, 0.0, 0.1703], ["N", 0.6667, 0.3333, 0.1703], ["N", 0.8333, 0.6667, 0.1703], ["N", 0.8333, 0.1667, 0.1703], ["Ga", 0.0, 0.5, 0.2099], ["Ga", 0.1667, 0.8333, 0.2099], ["Ga", 0.0, 0.0, 0.2099], ["Ga", 0.1667, 0.3333, 0.2099], ["Ga", 0.3333, 0.6667, 0.2099], ["Ga", 0.3333, 0.1667, 0.2099], ["Ga", 0.5, 0.5, 0.2099], ["Ga", 0.6667, 0.8333, 0.2099], ["Ga", 0.5, 0.0, 0.2099], ["Ga", 0.6667, 0.3333, 0.2099], ["Ga", 0.8333, 0.6667, 0.2099], ["Ga", 0.8333, 0.1667, 0.2099], ["N", 0.1667, 0.6667, 0.2228], ["N", 0.3333, 1.0, 0.2228], ["N", 0.1667, 0.1667, 0.2228], ["N", 0.3333, 0.5, 0.2228], ["N", 0.5, 0.8333, 0.2228], ["N", 0.5, 0.3333, 0.2228], ["N", 0.6667, 0.6667, 0.2228], ["N", 0.8333, 1.0, 0.2228], ["N", 0.6667, 0.1667, 0.2228], ["N", 0.8333, 0.5, 0.2228], ["N", 0.0, 0.8333, 0.2228], ["N", 1.0, 0.3333, 0.2228], ["H", 0.3333, 1.0, 0.2434], ["H", 0.1667, 0.1667, 0.2434], ["H", 0.3333, 0.5, 0.2434], ["H", 0.5, 0.8333, 0.2434], ["H", 0.6667, 0.6667, 0.2434], ["H", 0.6667, 0.1667, 0.2434], ["H", 0.8333, 0.5, 0.2434], ["H", 0.0, 0.8333, 0.2434], ["H", 1.0, 0.3333, 0.2434], ["Nd", 0.9515, 0.8361, 0.7615], ["O", 0.6516, 0.0052, 0.9148], ["O", 0.0316, 0.5331, 0.6069], ["Nd", 0.2492, 0.7482, 0.6356], ["O", 0.7813, 0.5881, 0.8691], ["O", 0.2819, 0.494, 0.7293], ["O", 0.8851, 0.002, 0.883], ["O", 0.2747, 0.4771, 0.7891], ["N", 0.6379, 0.166, 0.7631], ["O", 0.3829, 0.0979, 0.8052], ["Nd", 0.0519, 0.2332, 0.8693], ["Nd", 0.754, 0.5957, 0.8152], ["O", 0.1504, 0.1031, 0.8469], ["N", 0.3967, 0.8761, 0.7297], ["Nd", 0.3423, 0.1026, 0.8683], ["O", 0.1686, 0.8463, 0.8653], ["Nd", 0.8797, 0.0072, 0.8158], ["Nd", 0.4628, 0.5768, 0.6358], ["O", 0.6898, 0.8635, 0.7137], ["O", 0.2946, 0.0854, 0.7102], ["O", 0.5441, 0.4664, 0.7184], ["O", 0.3785, 0.1572, 0.6032], ["Nd", 0.478, 0.5179, 0.7608], ["O", 0.1996, 0.3967, 0.9623], ["Nd", 0.1528, 0.846, 0.701], ["Nd", 0.0974, 0.284, 0.7624], ["N", 0.2443, 0.6986, 0.8195], ["O", 0.0627, 0.2585, 0.9148], ["O", 0.4704, 0.7434, 0.8831], ["Nd", 0.6372, 0.1649, 0.9418], ["N", 0.8105, 0.0297, 0.6542], ["O", 0.2342, 0.1007, 0.9075], ["Nd", 0.1927, 0.8789, 0.8153], ["O", 0.952, 0.8267, 0.8115], ["O", 0.6878, 0.7706, 0.8431], ["Nd", 0.2133, 0.1499, 0.6306], ["O", 0.9522, 0.4161, 0.661], ["N", 0.0109, 0.6583, 0.9721], ["Nd", 0.461, 0.6992, 0.8146], ["O", 0.5332, 0.0718, 0.8575], ["Nd", 0.3862, 0.0695, 0.7531], ["O", 0.1712, 0.8582, 0.7672], ["Nd", 0.3108, 0.308, 0.819], ["O", 0.2321, 0.6454, 0.9203], ["Nd", 0.5296, 0.5524, 0.8704], ["Nd", 0.1214, 0.471, 0.6955], ["Nd", 0.2348, 0.673, 0.8725], ["O", 0.4903, 0.7304, 0.7693], ["O", 0.8383, 0.182, 0.8483], ["Nd", 0.6595, 0.962, 0.8682], ["O", 0.7931, 0.4088, 0.8217], ["O", 0.5258, 0.5178, 0.8075], ["Nd", 0.0489, 0.4366, 0.935], ["O", 0.303, 0.2643, 0.7551], ["O", 0.9568, 0.8602, 0.7133], ["Nd", 0.0733, 0.4547, 0.8172], ["O", 0.828, 0.6572, 0.6042], ["O", 0.0805, 0.6209, 0.7195], ["N", 0.6174, 0.797, 0.6085], ["O", 0.4402, 0.9314, 0.6559], ["Nd", 0.9939, 0.2837, 0.6339], ["Nd", 0.8751, 0.0135, 0.9312], ["Nd", 0.2463, 0.6725, 0.7569], ["O", 0.03, 0.4592, 0.869], ["Nd", 0.3237, 0.2993, 0.7085], ["O", 0.7868, 0.381, 0.9179], ["O", 0.0218, 0.0108, 0.6057], ["Nd", 0.8321, 0.3587, 0.7438], ["O", 0.6716, 0.8262, 0.9589], ["Nd", 0.8263, 0.8359, 0.6328], ["O", 0.6486, 0.9628, 0.8069], ["Nd", 0.7546, 0.5728, 0.9301], ["Nd", 0.171, 0.9434, 0.9413], ["N", 0.674, 0.6355, 0.6584], ["O", 0.0278, 0.008, 0.9623], ["Nd", 0.6527, 0.9588, 0.7574], ["N", 0.664, 0.4864, 0.9732], ["Nd", 0.947, 0.8333, 0.8728], ["O", 0.4602, 0.9463, 0.9597], ["O", 0.4746, 0.3311, 0.8551], ["Nd", 0.8878, 0.5636, 0.6407], ["Nd", 0.7209, 0.6739, 0.7038], ["O", 0.2913, 0.4612, 0.8502], ["O", 0.8956, 0.0103, 0.7696], ["Nd", 0.6327, 0.0059, 0.6286], ["Nd", 0.6214, 0.1633, 0.8126], ["O", 0.0119, 0.4415, 0.7723], ["O", 0.7588, 0.6272, 0.7658], ["N", 0.9471, 0.2534, 0.7226], ["Nd", 0.9151, 0.0601, 0.6973], ["O", 0.352, 0.8384, 0.5914], ["N", 0.3279, 0.6248, 0.6637], ["O", 0.0621, 0.2354, 0.8098], ["N", 0.0699, 0.7686, 0.6555], ["Nd", 0.4775, 0.7808, 0.9313], ["Nd", 0.7958, 0.3767, 0.8685], ["O", 0.1403, 0.2308, 0.671], ["O", 0.9231, 0.8093, 0.9182], ["O", 0.5241, 0.5079, 0.9156], ["O", 0.8086, 0.1917, 0.6036], ["Nd", 0.484, 0.8281, 0.6925], ["Nd", 0.3103, 0.3074, 0.9336], ["N", 0.3522, 0.162, 0.9596], ["O", 0.839, 0.1909, 0.9595], ["N", 0.2217, 0.3459, 0.6102]]}, "definitions": "The barrier for holes is the channel's valence edge less the insulator's, and that for electrons is the insulator's conduction edge less the channel's. By our own rule, the glass's valence edge passes over one filled level for every 20 anions, which in oxides usually puts it 0.2 to 0.7 eV under the highest, and with nitrogen can put it further. Its conduction edge passes over up to as many empty levels that are spread over fewer than ten atoms.", "notes_on_the_results": {"caveats": ["Half or more of this design's stacks partly crystallised, so its mean barriers aren't those of a wholly amorphous insulator."]}, "run_times": ["r²SCAN and HSE06 on the channel's crystal in our DFT code (4 atoms): 11 s on 16 vCPUs (Intel Xeon).", "melt, quench and vibrations of the glass with PET-MAD, 6 runs (97 atoms): 1,545 to 2,560 s each on 4 vCPUs (AMD EPYC).", "r²SCAN relaxation of the glass in our DFT code, 6 runs (97 atoms): 160 to 1,041 s each on 16 vCPUs (AMD EPYC, Intel Xeon).", "levels of the glass in our DFT code, once with HSE06 and twice with dielectric-dependent PBE0, 6 runs (97 atoms): 299 to 508 s each on 16 vCPUs (AMD EPYC).", "melt and quench of the insulator on the channel with PET-MAD, 10 runs (273 atoms): 1,044 to 17,045 s each on 16 vCPUs (AMD EPYC, Intel Xeon).", "r²SCAN relaxation of the stack in our DFT code, 10 runs (363 atoms): 685 to 1,256 s each on 16 vCPUs (AMD EPYC, Intel Xeon)."]}